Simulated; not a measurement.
{"title": "GaCl₃(g) → GaCl₂* + Cl*, at the two atoms of one dimer (bare Ga and bare As) on GaAs(001)-c(4×4)α", "sort": "dissociative adsorption", "process": "epitaxy on GaAs from the vapour, or its doping, pretreatment or contamination", "equation": "GaCl₃(g) → GaCl₂* + Cl*", "surface": "GaAs(001)-c(4×4)α: blocks of three Ga–As dimers on a whole layer of As. It is clean. The site is the two atoms of one dimer (Ga and As), which are bare. That dimer is the middle one of its block. In the equation, * marks a group on the surface.", "molecules": ["gallium trichloride"], "series": [{"series": "dissociative adsorption, as the face changes (reaction: GaCl₃(g) → GaCl₂* + Cl*; crystal: GaAs; cover of the other sites: none)", "what_changes": "the face", "here": "(001)-c(4×4)α, at the two atoms of one dimer (bare Ga and bare As)"}, {"series": "dissociative adsorption, as the reaction changes (crystal: GaAs; face: (001)-c(4×4)α; cover of the other sites: none; at the two atoms of one dimer (bare Ga and bare As))", "what_changes": "the reaction", "here": "GaCl₃(g) → GaCl₂* + Cl*"}], "method": {"slab": "The slab has 8 atomic layers, and was built at the bulk's r²SCAN+rVV10 lattice constants. Its lowest two layers are held, as is the underside's ending of H on three dangling bonds in four. The top's reconstruction and cover were chosen, and weren't tested against others. For this record DFT relaxed all but the 28 held atoms of the slab's 74 (Ga₂₇As₃₅H₁₂), in a periodic cell of 11.30 by 11.30 Å at 90° (1.28 nm²) that is 27.5 Å high.", "dft": "Plane-wave PAW DFT in our DFT code, with a cutoff of 510 eV (around which the plane waves fade out), a 2×2 mesh of k-points shifted from Γ by 0.5 and 0.5 of a step, Gaussian smearing of 0.02 eV and a dipole correction. Each gas is one molecule in a box, at the same cutoff. Structures were converged on r²SCAN+rVV10's own forces, to 0.03 eV/Å unless a doubt says otherwise, by our optimiser, in which a learned potential only chooses the next point. Each energy is then a single point with a search for lower electronic states, magnetic ones included. The values in HSE06-D3(BJ), rev-vdW-DF2 and RPBE are such single points on r²SCAN+rVV10's structures, and not those methods' own minima or saddles. RPBE has no dispersion term, so can put a state that dispersion binds, as it does a large adsorbed molecule, far too high.", "search": "Paths were searched with the potential PET-MAD (PET-MAD-S 1.6, learned from r²SCAN without spin), with D3(BJ) added. From 2 choices of reacting atoms it relaxed 98 poses with the bonds half made, tried to climb from 16 of them to saddles, and drove the bonds from 10 other starts, and found 14 paths, repeats included. The choices were of these sorts: GaCl₂ goes to the Ga atom and Cl to the As atom; GaCl₂ goes to the As atom and Cl to the Ga atom. 3 of the lowest paths were then tried in DFT. The record gives one that runs downhill from the gas if there is one, and otherwise the lowest, preferring those without side reactions. Each saddle has a negative curvature in DFT, and was followed down on both sides. A lower path, or another reaction altogether, may exist. Any barrier between the gas and the path's start wasn't searched for in DFT.", "zero_point_terms": "They are harmonic, from the vibrations of 10 atoms at and around the reacting bonds, with all the others held. Each is for r²SCAN+rVV10's own states, and needn't suit a method whose value is between others.", "warnings": "The optimiser's points go through the program's interface for dynamics, which can warn of a trajectory's energy whenever the search jumps to an unrelated structure. A real change of electronic state at a given structure shows against its single point, and is then listed as a doubt."}, "known_errors": ["This sort of step missed our check against measurements. Against 3 measured activation energies of hydrides' and HCl's sticking on Si(001) and Ge(001), with zero-point terms added and the lowest of our mechanisms for each, r²SCAN+rVV10 was off by 0.33 eV on average (98% of their mean size), and too low in each. On the same structures the error was 0.26 eV (77%) in HSE06-D3(BJ), 0.21 eV (62%) in rev-vdW-DF2, 0.19 eV (57%) in RPBE. An apparent activation energy of sticking is only a rough measure of the saddle's energy from the gas.", "In 94 random steps of this kind, a second search with two to four times the tries found a path more than 0.1 eV lower, or one with no barrier, in 6, where barriers averaged 1.0 eV. Six slower ones hadn't ended, and neither search can find a mechanism that wasn't among its routes.", "On our structures, mostly of non-metals, VASP's single points repeated 133 of r²SCAN+rVV10's barriers to 0.008 eV on average (1% of their mean size), and 159 reaction energies to 0.012 eV (1%). A finer k-mesh moved such values by under 0.01 eV on average (under 1%), and by 0.17 eV at most.", "Energies are electronic ones, extrapolated to no smearing, with no zero-point, thermal or entropy terms and no spin–orbit coupling. They hold for this slab and coverage, and the slab's size wasn't varied for this case."], "reacting_bonds": {"site_and_mechanism": "GaCl₂ goes to the As atom and Cl to the Ga atom", "bonds_to_form": ["Ga75–As6", "Cl76–Ga4"], "bonds_to_break": ["Ga75–Cl76"]}, "outcome": "One saddle was found on the path.", "values": [{"quantity": "barrier", "definition": "The energy of the saddle less that of the adsorbed complex. The path itself starts 0.11 eV above the latter, and no barrier between those two was calculated.", "eV": {"r²SCAN+rVV10": 0.41, "HSE06-D3(BJ)": 0.44, "rev-vdW-DF2": 0.37, "RPBE": 0.32}, "agreement": "The slab's 3 methods with dispersion span 0.07 eV, or 17% of r²SCAN+rVV10's value.", "zero_point_term_to_add_eV": {"r²SCAN+rVV10": -0.01}}, {"quantity": "saddle's energy from the gas", "definition": "The energy of the saddle less that of the reactants apart. It's negative where the saddle lies below the gas's level.", "eV": {"r²SCAN+rVV10": -1.01, "HSE06-D3(BJ)": -1.16, "rev-vdW-DF2": -0.87, "RPBE": -0.01}, "agreement": "The slab's 3 methods with dispersion agree on the sign, and span 0.29 eV, or 29% of r²SCAN+rVV10's value.", "zero_point_term_to_add_eV": {"r²SCAN+rVV10": 0.01}}, {"quantity": "reverse barrier", "definition": "The energy of the saddle less that of the path's end.", "eV": {"r²SCAN+rVV10": 0.08, "HSE06-D3(BJ)": 0.11, "rev-vdW-DF2": 0.06, "RPBE": 0.11}, "agreement": "The slab's 3 methods with dispersion span 0.05 eV.", "zero_point_term_to_add_eV": {"r²SCAN+rVV10": -0.01}}, {"quantity": "adsorption energy", "definition": "The energy of the adsorbed complex less that of the reactants apart. It's negative where the gas binds, before it reacts. Only places near the reacting sites were searched.", "eV": {"r²SCAN+rVV10": -1.41, "HSE06-D3(BJ)": -1.59, "rev-vdW-DF2": -1.24, "RPBE": -0.33}, "agreement": "The slab's 3 methods with dispersion agree on the sign, and span 0.35 eV, or 25% of r²SCAN+rVV10's value. RPBE, without dispersion, has the same sign as r²SCAN+rVV10.", "zero_point_term_to_add_eV": {"r²SCAN+rVV10": 0.02}}, {"quantity": "reaction energy", "definition": "The energy of the path's end less that of the reactants apart. It's negative where the step releases energy. The product is the minimum in which this path ends, and may not be the lowest.", "eV": {"r²SCAN+rVV10": -1.09, "HSE06-D3(BJ)": -1.27, "rev-vdW-DF2": -0.93, "RPBE": -0.12}, "agreement": "The slab's 3 methods with dispersion agree on the sign, and span 0.34 eV, or 31% of r²SCAN+rVV10's value. RPBE, without dispersion, has the same sign as r²SCAN+rVV10.", "zero_point_term_to_add_eV": {"r²SCAN+rVV10": 0.01}}], "rate_constants": {"about": "log₁₀ of rates in s⁻¹ over one saddle at one site, by harmonic transition-state theory. Each takes its method's energies, and r²SCAN+rVV10's quantum vibrations of the atoms that the zero-point terms cover, with those under 50 cm⁻¹ raised to that. The spread is that of the methods with dispersion. It isn't the whole error, since tunnelling, other paths, anharmonic motion and the other atoms' entropy are left out. None is given where a barrier is too low for the theory, or from a molecule that the method binds by under 3kT. They haven't been checked against measurements, and aren't rates of growth or etching.", "tables": [{"of": "From the adsorbed complex over the saddle. The molecule can desorb instead, so this doesn't rank gases by how readily they react.", "rates": [{"celsius": 400, "log10_per_second": {"r²SCAN+rVV10": 9.5, "HSE06-D3(BJ)": 9.3, "rev-vdW-DF2": 9.8, "RPBE": 10.2}, "spread_in_decades": 0.5}, {"celsius": 550, "log10_per_second": {"r²SCAN+rVV10": 10.1, "HSE06-D3(BJ)": 9.9, "rev-vdW-DF2": 10.3, "RPBE": 10.6}, "spread_in_decades": 0.4}, {"celsius": 700, "log10_per_second": {"r²SCAN+rVV10": 10.5, "HSE06-D3(BJ)": 10.3, "rev-vdW-DF2": 10.7, "RPBE": 10.9}, "spread_in_decades": 0.4}]}, {"of": "Backwards from the path's end over the saddle.", "rates": [{"celsius": 400, "log10_per_second": {"r²SCAN+rVV10": 11.7, "HSE06-D3(BJ)": 11.4, "rev-vdW-DF2": 11.8, "RPBE": 11.4}, "spread_in_decades": 0.4}, {"celsius": 550, "log10_per_second": {"r²SCAN+rVV10": 11.8, "HSE06-D3(BJ)": 11.6, "rev-vdW-DF2": 11.9, "RPBE": 11.6}, "spread_in_decades": 0.3}, {"celsius": 700, "log10_per_second": {"r²SCAN+rVV10": 11.8, "HSE06-D3(BJ)": 11.7, "rev-vdW-DF2": 11.9, "RPBE": 11.7}, "spread_in_decades": 0.2}]}]}, "states": {"about": "All of these are r²SCAN+rVV10's, unless a key names another method. An atom's number is its place in the cell, and a bonded neighbour is any atom within about 1.3 times the sum of the covalent radii, which at a saddle can be a mere contact. Energies count from the surface before the step, with any arriving gas far away. An imaginary wavenumber is from DFT's curvature along a direction that the optimiser's model gave, so its size is a lower limit. Bader's charges are left out where their basins were doubtful, and on a slab with covalent bonds between like atoms, where their signs can mislead. Löwdin's are on another scale, and are too positive by the electrons that their orbitals miss, as their mean shows. A slab's gap and edges are those of the whole thin slab at its k-points, surface states and underside included, so they aren't the material's own. Those points omit Γ, so they can overstate even the slab's gap, and serve only to compare states. Where a molecule has no bound empty level, its LUMO is a state of its box. The dipole is the whole cell's, and is positive where its positive end is on top.", "in_order": [{"state": "the surface before the step", "is": "a minimum", "bonded_neighbours_Å": {"Ga4": "As10 2.40, As11 2.40, As6 2.47", "As6": "Ga4 2.47, As12 2.50, As14 2.51"}, "loewdin_charges_e": {"Ga4": 0.25, "As6": 0.02, "mean of all atoms": 0.03}, "gap_eV": {"r²SCAN+rVV10": 1.15, "HSE06-D3(BJ)": 1.59}, "band_edges_from_the_vacuum_eV": {"r²SCAN+rVV10": {"highest_filled": -4.95, "lowest_empty": -3.79}, "HSE06-D3(BJ)": {"highest_filled": -5.14, "lowest_empty": -3.54}}, "dipole_e_Å": -0.17}, {"state": "the arriving gas", "is": "a molecule of GaCl₃", "lengths_Å": {"Ga75–Cl76": 2.1}, "bonded_neighbours_Å": {"Ga75": "Cl76 2.10, Cl77 2.10, Cl78 2.10", "Cl76": "Ga75 2.10"}, "loewdin_charges_e": {"Ga75": 0.85, "Cl76": -0.21, "mean of all atoms": 0.05}, "homo_lumo_gap_eV": {"r²SCAN+rVV10": 5.66, "HSE06-D3(BJ)": 6.6}}, {"state": "the adsorbed complex", "is": "a minimum off the path, the lowest that was found with the gas whole, which may lie at another site", "energy_eV": -1.41, "lengths_Å": {"Ga75–Cl76": 2.29, "Ga75–As11": 2.48, "Cl76–Ga4": 2.43}, "bonded_neighbours_Å": {"Ga4": "As10 2.42, As6 2.48, As11 2.52, Cl76 2.43", "As11": "Ga75 2.48, Ga4 2.52, Ga5 2.54, Ga19 2.60, Ga22 2.73", "Ga75": "Cl78 2.12, Cl77 2.23, Cl76 2.29, As11 2.48", "Cl76": "Ga75 2.29, Ga4 2.43"}, "loewdin_charges_e": {"Ga4": 0.23, "As11": -0.14, "Ga75": 0.61, "Cl76": -0.14, "mean of all atoms": 0.03}, "gap_eV": {"r²SCAN+rVV10": 1.14, "HSE06-D3(BJ)": 1.59}, "dipole_e_Å": -0.47, "other_bonds_since_the_reactants": "Ga5–Cl77 and As11–Ga75 formed"}, {"state": "the path's start", "is": "a minimum", "energy_eV": -1.31, "lengths_Å": {"Ga75–As6": 3.88, "Cl76–Ga4": 2.55, "Ga75–Cl76": 2.32}, "other_bonds_since_the_reactants": "As1–Ga75 and Ga5–Cl78 formed"}, {"state": "the saddle", "is": "a saddle", "energy_eV": -1.01, "lengths_Å": {"Ga75–As6": 2.84, "Cl76–Ga4": 2.24, "Ga75–Cl76": 2.95}, "angles_deg": {"Cl76–Ga75–As6": 71, "Ga75–Cl76–Ga4": 85}, "imaginary_wavenumber_per_cm": 61, "bonded_neighbours_Å": {"Ga4": "Cl76 2.24, As11 2.43, As10 2.43, As6 2.49", "As6": "As14 2.43, As12 2.59, Ga4 2.49, Ga75 2.84", "Ga75": "Cl77 2.13, Cl78 2.39, As1 2.57, As6 2.84", "Cl76": "Ga4 2.24"}, "loewdin_charges_e": {"Ga4": 0.25, "As6": 0.03, "Ga75": 0.47, "Cl76": -0.23, "mean of all atoms": 0.03}, "gap_eV": {"r²SCAN+rVV10": 0.39, "HSE06-D3(BJ)": 0.72}, "dipole_e_Å": -0.73, "other_bonds_since_the_reactants": "As1–Ga75 and Ga5–Cl78 formed"}, {"state": "the path's end", "is": "a minimum", "energy_eV": -1.09, "lengths_Å": {"Ga75–As6": 2.69, "Cl76–Ga4": 2.17, "Ga75–Cl76": 4.0}, "bonded_neighbours_Å": {"Ga4": "Cl76 2.17, As10 2.43, As11 2.43, As6 2.53", "As6": "As14 2.44, As12 2.63, Ga4 2.53, Ga75 2.69", "Ga75": "Cl77 2.12, Cl78 2.37, As1 2.49, As6 2.69", "Cl76": "Ga4 2.17"}, "loewdin_charges_e": {"Ga4": 0.28, "As6": 0.02, "Ga75": 0.48, "Cl76": -0.27, "mean of all atoms": 0.03}, "gap_eV": {"r²SCAN+rVV10": 0.47, "HSE06-D3(BJ)": 0.82}, "dipole_e_Å": -0.76, "other_bonds_since_the_reactants": "As1–Ga75 and Ga5–Cl78 formed"}]}, "structures": {"about": "Positions in Å of the reacting groups and the atoms that hold them, with the vacuum along +z. The slab is periodic in its plane, so two bonded atoms may be printed a cell apart. The minima and saddles are r²SCAN+rVV10's.", "the path's start": "As1 5.32 10.62 16.47; Ga4 6.49 6.61 16.48; Ga5 3.30 9.08 16.26; As6 8.35 8.24 16.69; As10 7.11 4.40 15.58; As11 4.35 7.09 15.41; As12 9.92 7.08 15.18; As14 7.21 9.79 15.13; Ga75 5.37 9.65 18.74; Cl76 5.93 7.40 18.84; Cl77 6.12 10.56 20.50; Cl78 3.13 9.24 18.74", "the saddle": "As1 5.38 10.66 16.37; Ga4 6.33 6.37 16.54; Ga5 3.41 9.05 16.37; As6 7.97 8.25 16.62; As10 7.13 4.34 15.49; As11 4.33 7.08 15.36; As12 9.88 7.08 15.32; As14 7.16 9.82 14.96; Ga75 6.12 9.36 18.46; Cl76 6.10 6.43 18.77; Cl77 6.87 9.88 20.38; Cl78 3.78 8.89 18.72", "the path's end": "As1 5.39 10.77 16.30; Ga4 6.25 6.23 16.60; Ga5 3.50 9.07 16.40; As6 7.84 8.20 16.65; As10 7.14 4.32 15.40; As11 4.33 7.06 15.37; As12 9.86 7.09 15.39; As14 7.15 9.80 14.94; Ga75 6.38 9.72 18.33; Cl76 6.10 5.75 18.72; Cl77 7.18 10.34 20.19; Cl78 4.24 8.77 18.72"}, "run_times": ["relaxations with the learned potential PET-MAD and D3(BJ) (74 atoms): 33 s on 8 vCPUs (Intel Xeon).", "search for the step's paths with the learned potential PET-MAD and D3(BJ) (78 atoms): 1,084 s on 16 vCPUs (AMD EPYC).", "r²SCAN+rVV10 relaxation in our DFT code, with the learned potential PET-MAD choosing the steps, 5 runs (74 to 78 atoms): 60 to 1,610 s each on 16 vCPUs (AMD EPYC, Intel Xeon).", "r²SCAN+rVV10 single point in our DFT code, with a search for lower electronic states, 8 runs (74 to 78 atoms): 194 to 604 s each on 16 vCPUs (AMD EPYC, Intel Xeon).", "r²SCAN+rVV10 relaxation of a molecule in our DFT code, with the learned potential PET-MAD choosing the steps (4 atoms): 15 s on 8 vCPUs (AMD EPYC).", "r²SCAN+rVV10 single point of a molecule in our DFT code, with a search for lower electronic states (4 atoms): 17 s on 8 vCPUs (AMD EPYC).", "r²SCAN+rVV10 search for saddles and their ends in our DFT code, with the learned potential PET-MAD choosing the steps (78 atoms): 3,626 s on 16 vCPUs (Intel Xeon).", "rev-vdW-DF2 single point of a molecule in our DFT code, with a search for lower electronic states (4 atoms): 13 s on 8 vCPUs (AMD EPYC).", "RPBE single point of a molecule in our DFT code, with a search for lower electronic states (4 atoms): 8 s on 8 vCPUs (AMD EPYC).", "HSE06-D3(BJ) single point of a molecule in our DFT code, with a search for lower electronic states (4 atoms): 15 s on 8 vCPUs (AMD EPYC).", "rev-vdW-DF2 single point in our DFT code, with a search for lower electronic states (74 atoms): 117 s on 16 vCPUs (AMD EPYC).", "RPBE single point in our DFT code, with a search for lower electronic states (74 atoms): 122 s on 16 vCPUs (AMD EPYC).", "HSE06-D3(BJ) single point in our DFT code, with a search for lower electronic states (74 atoms): 1,035 s on 16 vCPUs (Intel Xeon).", "rev-vdW-DF2 single points on 3 structures in our DFT code, with a search for lower electronic states (78 atoms): 719 s on 16 vCPUs (AMD EPYC 9755).", "RPBE single points on 3 structures in our DFT code, with a search for lower electronic states (78 atoms): 398 s on 16 vCPUs (AMD EPYC).", "HSE06-D3(BJ) single points on 3 structures in our DFT code, with a search for lower electronic states (78 atoms): 66 s on one H100.", "r²SCAN+rVV10 force constants by finite differences in our DFT code, 4 runs (74 to 78 atoms): 551 to 2,671 s each on 16 vCPUs (AMD EPYC, Intel Xeon).", "r²SCAN+rVV10 force constants by finite differences in our DFT code (4 atoms): 50 s on 8 vCPUs (AMD EPYC)."]}